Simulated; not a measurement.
{"film": "amorphous Ga–Zn oxide (Ga:Zn = 1:1)", "defect": "one added H", "method": "Plane-wave PAW DFT in VASP 6.6.1, with the potentials In_d, Ga_d_GW, Zn, O and H, at 450 eV, in a periodic amorphous cell of about 72 metal atoms, made self-consistent at the one k-point (¼, ¼, ¼). Each run begins with a rough one in PBEsol, which in a charged cell gives a BRMIX warning, as it starts from neutral atoms. Every run is a single point at a structure that r²SCAN relaxed in our DFT code, in a cell that a learned potential had quenched. A defect's structure is a minimum from a search about one site. It needn't be the lowest there, nor its charge the stable one. The cell has one defect for about 100 O, and a uniform background cancels any charge. Its O are matched to the perfect film's by the least movement, which also names any vacant site, and a distance from the defect is from the nearest of that site and its H. r²SCAN and LAK are meta-GGAs, and HSE06 is a screened hybrid. A shift is a core electron's binding energy, as XPS sees it, less its element's mean in the perfect cell. An initial-state shift has no hole, and is that of the depth of r²SCAN's 1s level, for the metals too. A shift with the hole comes from the cost in total energy of taking an electron from one atom's O 1s, In 3d, Ga 2p or Zn 2p shell and out of the cell, while the valence electrons relax, without spin, and the atoms and the other core electrons are held. That cost less the 1s level's depth is set against its mean over eight O, or two atoms of that metal, drawn at random from the perfect cell, and the difference is added to the initial-state shift. A defect's cell is aligned with the perfect one on the levels of the half of the atoms that lie furthest from the defect. The atoms described are any hydroxyl's O, the nearest metal to any H on metal and, where electrons are trapped, the nearby metal or pair of metals whose spheres gain most s electrons in r²SCAN. Beside an H, those must also match the metals that hold the electrons in our DFT code. If that leaves no O or no metal, the most changed one is added, which is that within 4 Å whose 1s level the defect moves most, up or down. In, Ga and Zn count as bonded to O within 2.65, 2.35 and 2.5 Å, and to H within 2.45, 2.2 and 2.25, and H to O within 1.3.", "film's_making": "The film is modelled by 8 cubic, periodic and stoichiometric cells of 162 atoms, with no surface and no hydrogen of their own. A learned potential cooled each from a melt, at 10 K/ps from 1,900 to 700 K, at no pressure. r²SCAN relaxed the cells to zero pressure, though a cube keeps a shear stress of about 1 GPa, and aged them: it put a vacancy (neutral, and +2) or a proton at each O, or a hydride beside each metal atom, relaxed, undid that and relaxed again, and kept any form that was over 0.04 eV lower with no O–O or metal–metal bond. A wider search can still find lower ones. A sputtered or ALD film isn't made so, and its structure may differ.", "known_errors": "An initial-state shift can have the wrong sign beside a defect: in our first 450 or so defects, r²SCAN's hole added 0.4 to 1.0 eV at a hydroxyl, and took 0.3 to 1.0 eV from a metal with trapped electrons, 0.2 ± 0.1 from a hydride's metal and 0.1 ± 0.2 from an O beside a vacancy. Beside a charged defect that was alone, with no free carriers, the shifts would be roughly 0.2 eV higher for each positive charge and lower for each negative one, which can be 100% of them, and that isn't added. The few drawn atoms leave the zero of the shifts with a hole unsure by about 0.04 eV, or 8% of a shift of 0.5 eV. In five defects' cells, a cutoff of 600 eV or four k-points moved r²SCAN's shifts by at most 0.01 eV, or 2% of their mean size. Between gases, such shifts were within about 5% of those of PySCF with all electrons, though each metal had only two or three gases. No larger cell was tried, and no second code has repeated a film.", "lab_check": "Against hydroxyls' measured O 1s shifts in eight crystalline hydroxides and oxyhydroxides, r²SCAN's were 14% (0.16 eV) off on average, mostly too small, which passes our bar of 25%. LAK's and HSE06's were 12% off. In amorphous InGaZnO₄, ZnGa₂O₄ and ZnAl₂O₄, seven separations of O 1s from a metal's line, less the same in that metal's own oxide, were 92% (0.23 eV) off in r²SCAN, which misses that bar, though the sources themselves scatter by 0.1 to 0.3 eV. The shifts of metal–metal bonds in GaSe and InSe had the right sign and were 33% too small, but are too few for a test. No shift at a vacancy or a hydride was checked.", "series": "XPS shifts: added H atoms in amorphous Ga–Zn oxide (Ga:Zn = 1:1)", "cell": {"name": "cell 2, site 155", "atoms_with_no_defect": "Ga36 Zn36 O90", "side_Å": 12.53, "film's_density_g/cm³": 5.17}, "charge": "−1", "hydrogen_is": "a hydroxyl", "atoms_within_4_Å_of_the_defect_or_described_below,_by_their_numbers_in_this_cell,_xyz_in_Å": "H 162: 0.00 0.00 0.00; O 114: -0.53 0.72 -0.40; O 100: 1.08 -0.69 1.44; Ga 0: 0.72 1.83 -1.22; Zn 47: -2.30 0.60 0.78; O 155: 0.70 -1.29 -2.14; O 117: 2.32 1.45 -0.35; Zn 37: 2.08 0.98 1.59; O 137: -2.56 -1.24 -0.21; Zn 68: -1.18 -1.86 -1.92; Zn 42: -0.31 -0.88 2.82; O 113: -1.52 0.53 2.54; Ga 16: 2.23 -2.08 1.26; O 136: -0.74 -3.32 -0.66; Zn 61: -0.44 2.96 1.75; Ga 33: -2.01 -2.84 0.60; O 96: 1.01 2.15 2.64; O 74: 0.13 3.48 -0.81; Zn 70: 2.38 -2.10 -1.71; O 148: 1.19 1.59 -3.03; O 142: -2.19 2.73 0.95; Ga 28: 1.10 -0.25 -3.52; O 126: -1.47 -2.60 2.37; O 91: 2.17 -3.25 -0.13; Zn 69: -2.11 -0.93 -4.11", "about_this_form": ["Its H is bonded as at charge +1, and metals nearby trap the two further electrons. Except in Ga-rich films with no In, such forms nearly always lie over their site's form at +1 in HSE06, even with the Fermi level at the conduction edge.", "The film doesn't go back once this defect is undone, so its changes include a lasting rearrangement."], "atoms": [{"line": "O 1s of atom 114", "is": "a hydroxyl's O", "neighbours_(and_how_many_O_each_metal_has)": "Ga at 1.86 Å (4 O), Zn at 2.14 Å (5 O); H at 0.979 Å", "from_the_defect_Å": 0.98, "in_the_perfect_film": "Ga at 1.85 Å (4 O), Zn at 1.92 Å (4 O), Zn at 2.04 Å (5 O)", "moved_from_there_Å": 1.05, "initial-state_shift_in_r²SCAN_eV": 0.32, "of_which_the_change_from_the_perfect_film_eV": 0.39, "shift_with_the_hole_eV": {"r²SCAN": 1.0, "LAK": 1.14, "HSE06": 1.03}}, {"line": "Zn 2p of atom 68", "is": "a metal with a share of the trapped electrons", "neighbours": "O at 1.98, 1.98 and 2.29 Å; nearest metal Zn at 2.51 Å", "from_the_defect_Å": 2.93, "in_the_perfect_film": "O at 1.97, 2.00, 2.04, 2.11 and 2.24 Å; nearest metal Ga at 2.86 Å", "moved_from_there_Å": 0.78, "s_electrons_gained_in_r²SCAN": 0.1, "initial-state_shift_in_r²SCAN_eV": 0.75, "of_which_the_change_from_the_perfect_film_eV": 1.35, "shift_with_the_hole_eV": {"r²SCAN": 0.1, "LAK": 0.05, "HSE06": 0.1}}, {"line": "Zn 2p of atom 69", "is": "a metal with a share of the trapped electrons", "neighbours": "O at 2.00, 2.09 and 2.10 Å; nearest metal Zn at 2.50 Å", "from_the_defect_Å": 4.71, "in_the_perfect_film": "O at 1.94, 1.96, 1.97 and 2.18 Å; nearest metal Zn at 2.75 Å", "moved_from_there_Å": 0.58, "s_electrons_gained_in_r²SCAN": 0.07, "initial-state_shift_in_r²SCAN_eV": 0.76, "of_which_the_change_from_the_perfect_film_eV": 0.61, "shift_with_the_hole_eV": {"r²SCAN": 0.09, "LAK": 0.05, "HSE06": 0.08}}], "other_atoms_within_4_Å": {"columns": "the atom (and its neighbours), its distance from the defect in Å, its initial-state shift in r²SCAN, and the change in that from the perfect film, in eV", "rows": ["O 100 (GaZn2) 1.93 -0.03 0.30", "Ga 0 (4 O) 2.31 0.06 -0.07", "Zn 47 (5 O, was 4 O) 2.50 -0.13 0.02", "O 155 (GaZn2) 2.59 -0.09 0.33", "O 117 (Ga2Zn) 2.76 0.23 0.10", "Zn 37 (4 O) 2.80 -0.29 0.18", "O 137 (GaZn3) 2.85 0.00 0.21", "Zn 42 (4 O) 2.97 -0.30 0.23", "O 113 (GaZn2) 3.01 -0.59 0.01", "Ga 16 (4 O) 3.30 0.05 0.16", "O 136 (Ga2Zn) 3.46 -0.33 0.42", "Zn 61 (4 O) 3.47 -0.02 0.00", "Ga 33 (4 O) 3.53 0.07 0.16", "O 96 (GaZn2) 3.55 -0.47 0.07", "O 74 (Ga2, was Ga2Zn) 3.57 -0.39 -0.30", "Zn 70 (4 O) 3.61 -0.10 0.22", "O 148 (Ga3, was Ga4) 3.62 0.60 0.10", "O 142 (GaZn3) 3.63 0.15 -0.13", "Ga 28 (4 O) 3.70 0.21 0.20", "O 126 (GaZn3) 3.82 0.52 0.16", "O 91 (Ga2Zn) 3.91 0.24 0.24"]}, "initial-state_shifts_in_r²SCAN_of_the_cell's_89_O_other_than_a_hydroxyl's": {"mean_change_from_the_perfect_film_of_the_12_within_4_Å_eV": 0.12, "greatest_eV": {"here": 0.97, "at_the_same_sites_in_the_perfect_film": 0.87}, "number_over_+0.8_eV": {"here": 2, "at_the_same_sites_in_the_perfect_film": 2}}, "rough_addition_to_the_shifts_beside_the_defect_if_it_were_alone,_with_no_background_or_free_carriers,_as_a_point_charge_in_the_film's_calculated_static_permittivity_eV": -0.25, "mean_seconds_for_one_hole_on_16_vCPUs,_with_the_last_two_starting_from_r²SCAN's_orbitals": {"the start in PBEsol": 197, "r²SCAN": 246, "LAK": 266, "HSE06": 2101}, "run_times": ["r²SCAN ground state, with core levels and field gradients, in VASP, 2 runs (162 to 163 atoms): 400 to 701 s each on 16 vCPUs (AMD EPYC, Intel Xeon).", "single points with a core hole in r²SCAN, then LAK, then HSE06, in VASP, 3 runs (163 atoms): 2,480 to 3,074 s each on 16 vCPUs (AMD EPYC, Intel Xeon).", "LAK ground state, with core levels and field gradients, in VASP (163 atoms): 450 s on 16 vCPUs (Intel Xeon).", "HSE06 ground state, with core levels and field gradients, in VASP (163 atoms): 3,863 s on 16 vCPUs (AMD EPYC)."]}